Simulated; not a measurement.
{"formula": "LiAg2VS4", "space_group": "I-42m", "property": "refractive index and optical absorption", "method": {"name": "r²SCAN by independent particles, moved to HSE06's gap, without excitons, local fields, phonons or spin–orbit coupling", "program": "dft", "known_error": "In our tests on 54 crystals with direct gaps over 1.2 eV, it missed the refractive index measured below the gap by 3% on average, while Abbe numbers were about a quarter too high, and absorption near the edge was often only half the measured."}, "notes": ["The onsets share the error of HSE06's gap. In our tests on nine compounds of Cu with an early transition metal, HSE06 was usually too wide, by 0.3 eV on average, and in two such oxides of Ag it was within 0.25.", "Coordinates of k are in the reciprocal axes of the conventional cell.", "The remaining notes are on the crystal's structure and ground state.", "r²SCAN puts Cu's and Ag's filled d levels too high, so such a compound's gap is typically 0.6 to 1.1 eV too narrow, and can close."], "values": {"refractive_index_at_long_wavelengths": 2.88, "electronic_permittivity": 8.31, "refractive_index_at_589_nm": 3.87, "refractive_index_at_589_nm_by_polarisation": {"across c": 3.62, "along c": 4.34}, "birefringence_at_long_wavelengths": 0.239, "birefringence_at_589_nm": 0.722, "abbe_number": null, "onset_of_direct_absorption_at_1_per_μm_eV": 1.58, "onset_above_band_gap_eV": 0.44, "onset_of_direct_absorption_at_10_per_μm_eV": 2.0, "direct_absorption_at_589_nm_per_μm": 14, "efficiency_of_an_ideal_solar_cell_0.5_μm_thick_by_direct_absorption_percent": 20.1}, "structure": {"cell": {"a": 5.62, "c": 10.996}, "sites": [["Li", "2a", 0, 0, 0], ["Ag", "4d", 0, 0.5, 0.25], ["V", "2b", 0, 0, 0.5], ["S", "8i", 0.2255, 0.2255, 0.3896]], "relaxed_in": "r²SCAN", "starting_structure": "a calculated one from the Alexandria database"}, "ground_state": {"method": "r²SCAN", "program": "dft", "energy_above_hull_meV_per_atom": 7, "magnetic_order": "none"}, "notes_on_the_results": {"notes": ["Every transition is moved up by 0.68 eV, which makes the least direct gap 1.55 eV, as in HSE06. The band gap in HSE06 is 1.15 eV, and without phonons nothing is absorbed between the two.", "The transition across r²SCAN's least direct gap, at the zone-boundary point k = (0, 0, 1), is weak: its Kane energy 2|p|²/m is 0.56 eV, as a mean over polarisations (0.85 across c and 0.00 along c). That is summed over the 2 transitions within about 0.03 eV of the lowest. The first transition at that point whose mean Kane energy is 1 eV or more lies 1.00 eV higher.", "Some polarisation reaches 1 per μm at 1.57 eV, and at 1.68 eV all of them do, a spread of 0.12 eV. By axis, it is first reached at 1.57 eV across c and 1.68 eV along c.", "Up to 9 eV, the mean ε₂, smoothed by 0.1 eV, has peaks of 12 at 2.4 eV, 9.3 at 3.1 eV, 5.4 at 7.4 eV and 4.5 at 8.5 eV.", "Light of 589 nm lies above the direct gap, so the index there is the real part of a complex one, which we haven't tested and which can change fast with the wavelength. The mean index doesn't rise from 656 nm to 486, where it is 3.68 and 2.88, so it has no Abbe number.", "Sunlight (AM1.5G) offers 42.6 mA/cm² above the band gap of 1.15 eV, of which a film 500 nm thick on a mirror, with no reflection at its front, absorbs 25.9 by direct transitions. With only the radiative loss of a perfect absorber with that gap, a film's efficiency would be 20.1%. With so indirect a gap a real film also absorbs with a phonon's help, as silicon does, and could be far more efficient."]}, "run_times": {"this_property": ["HSE06 single point with band energies (8 atoms, 5×5×5 k-mesh, bands at 4 k-points): 22 s on 16 vCPUs (Intel Xeon).", "r²SCAN single point with independent-particle optics (8 atoms, 200 k-points, 100-point k-mesh for the optics, 78 bands, k·p interpolation between the k-points): 51 s on 4 vCPUs (Intel Xeon).", "r²SCAN single point with independent-particle optics (8 atoms, 200 k-points, 1 k-point for the optics, 18 empty bands): 25 s on 4 vCPUs (Intel Xeon).", "Together these used 11 vCPU-minutes."]}}